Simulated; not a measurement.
{"formula": "C18H22N8O2S2", "space_group": "P-1", "property": "refractive index and optical absorption", "method": {"name": "r²SCAN+rVV10 by independent particles, moved to HSE06's gap, without excitons, local fields, phonons or spin–orbit coupling", "program": "dft", "known_error": "In our tests on three crystals of molecules or rare-gas atoms the refractive index was 6 to 9% too high, partly because their relaxed cells are denser than the measured ones."}, "notes": ["Local fields, which are strong in a molecule or a molecular ion, would lower the index most along its bonds, and can halve the birefringence, though they hardly changed a carbonate's.", "The onsets rest on HSE06's gap, which is too narrow in such crystals, and leave out excitons, which lower a real edge and so take back much of that error, or reverse it. In our two tests, that gap lay 0.3 and 0.4 eV above the measured edge of absorption.", "Coordinates of k are in the reciprocal axes of the conventional cell.", "The remaining notes are on the crystal's structure and ground state.", "In a crystal of molecules, the gap in r²SCAN+rVV10 was typically 35 to 45% narrower than by G₀W₀ in our tests."], "structure": {"cell": {"a": 7.274, "b": 7.967, "c": 9.518, "alpha": 72.52, "beta": 71.36, "gamma": 67.73}, "sites": [["C", "2i", 0.0971, 0.4623, 0.0288], ["C", "2i", 0.2137, 0.2531, 0.375], ["C", "2i", 0.2291, 0.1471, 0.6442], ["C", "2i", 0.2453, 0.989, 0.7653], ["C", "2i", 0.2478, 0.9527, 0.9189], ["C", "2i", 0.2579, 0.9274, 0.4966], ["C", "2i", 0.259, 0.82, 0.7404], ["C", "2i", 0.2799, 0.5025, 0.908], ["C", "2i", 0.2885, 0.663, 0.358], ["H", "2i", 0.0723, 0.52, 0.1266], ["H", "2i", 0.0752, 0.2721, 0.3423], ["H", "2i", 0.1353, 0.3117, 0.0675], ["H", "2i", 0.1648, 0.6338, 0.4517], ["H", "2i", 0.2409, 0.0453, 0.9845], ["H", "2i", 0.1995, 0.3771, 0.4079], ["H", "2i", 0.2891, 0.4693, 0.8022], ["H", "2i", 0.2776, 0.6416, 0.2535], ["H", "2i", 0.3456, 0.2242, 0.2801], ["H", "2i", 0.422, 0.4203, 0.9443], ["H", "2i", 0.4342, 0.5771, 0.3862], ["O", "2i", 0.2076, 0.3058, 0.648], ["N", "2i", 0.2393, 0.1021, 0.5066], ["N", "2i", 0.2683, 0.7833, 0.6088], ["N", "2i", 0.2605, 0.7777, 0.9835], ["N", "2i", 0.2659, 0.6971, 0.8737], ["S", "2i", 0.2661, 0.9038, 0.3176]], "relaxed_in": "r²SCAN+rVV10", "starting_structure": "a measured one from the Crystallography Open Database"}, "values": {"refractive_index_at_long_wavelengths": 1.81, "electronic_permittivity": 3.28, "refractive_index_at_589_nm": 1.86, "refractive_index_at_589_nm_by_polarisation": {"nearly perpendicular to the bc plane": 1.56, "at 11° from b": 1.94, "at 28° from c": 2.04}, "birefringence_at_long_wavelengths": 0.412, "birefringence_at_589_nm": 0.48, "abbe_number": 21, "onset_of_direct_absorption_at_1_per_μm_eV": 4.29, "onset_above_band_gap_eV": 0.1, "onset_of_direct_absorption_at_10_per_μm_eV": 4.3, "direct_absorption_at_589_nm_per_μm": 0, "efficiency_of_an_ideal_solar_cell_0.5_μm_thick_by_direct_absorption_percent": 0.0}, "ground_state": {"method": "r²SCAN+rVV10", "program": "dft", "energy_above_hull_meV_per_atom": 200, "magnetic_order": "none"}, "notes_on_the_results": {"notes": ["Every transition is moved up by 0.80 eV, which makes the least direct gap 4.29 eV, as in HSE06. The band gap in HSE06 is 4.19 eV, and without phonons nothing is absorbed between the two.", "The transition across r²SCAN+rVV10's least direct gap, at the zone-boundary point k = (0.5, 0.5, 0), is allowed: its Kane energy 2|p|²/m is 1.93 eV, as a mean over polarisations.", "Some polarisation reaches 1 per μm at 4.29 eV, and at 4.54 eV all of them do, a spread of 0.25 eV. The first polarisation lies at 38° from c and the last at 49° from a, 86° apart.", "Up to 11 eV, the mean ε₂, smoothed by 0.1 eV, has 6 peaks, of which the lowest in energy and the most prominent are 3.1 at 4.6 eV, 3.2 at 5.1 eV, 2.1 at 7.2 eV and 2.6 at 9.3 eV.", "The remaining notes are on the crystal's structure and ground state.", "Its volume ends 7% smaller than in the measured structure from which it began. The calculation leaves out thermal and zero-point expansion."]}, "run_times": {"this_property": ["HSE06 single point with band energies (52 atoms, 12 k-points, bands at 6 k-points): 47 s on 16 vCPUs (Intel Xeon).", "r²SCAN+rVV10 single point with independent-particle optics (52 atoms, 48 k-points, 199 bands, k·p interpolation between the k-points): 77 s on 16 vCPUs (Intel Xeon).", "r²SCAN+rVV10 single point with independent-particle optics (52 atoms, 48 k-points, 1 k-point for the optics, 72 empty bands): 43 s on 16 vCPUs (Intel Xeon).", "Together these used 45 vCPU-minutes."]}}